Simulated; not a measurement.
{"formula": "Cu3In2GaSe6", "space_group": "C2", "property": "self-trapping of a carrier as a small polaron", "of": {"carrier": "hole"}, "method": {"name": "r²SCAN supercell at one k-point, searched from several distortions in PBEsol, with the carrier's self-interaction avoided by taking its energy from an orbital of the distorted, neutral cell and its forces from a run with a twentieth of it", "program": "VASP 6.6.1, with our DFT code for the permittivities", "known_error": "In 34 cases in oxides and halides, of which only three were free holes, it agreed with measurement on whether a carrier traps itself."}, "notes": ["Only a few of the crystal's bonds and sites were distorted, so a trap elsewhere isn't ruled out.", "The remaining notes are on the crystal's structure and ground state.", "r²SCAN puts Cu's and Ag's filled d levels too high, so such a compound's gap is typically 0.6 to 1.1 eV too narrow, and can close."], "values": {"trapping_energy_eV": 0.0}, "structure": {"cell": {"a": 8.107, "b": 11.491, "c": 12.828, "beta": 108.41}, "sites": [["Cu", "2a", 0, 0, 0], ["Cu", "2b", 0, 0.2508, 0.5], ["Cu", "4c", 0.1661, 0.502, 0.3288], ["Cu", "4c", 0.1717, 0.7517, 0.8412], ["In", "2a", 0, 0.501, 0], ["In", "2b", 0, 0.7516, 0.5], ["In", "4c", 0.1656, 1.0014, 0.3295], ["Ga", "4c", 0.1659, 0.2509, 0.8318], ["Se", "4c", 0.0745, 0.6287, 0.6802], ["Se", "4c", 0.0765, 0.8686, 0.1552], ["Se", "4c", 0.089, 0.3692, 0.1752], ["Se", "4c", 0.0968, 0.1321, 0.6652], ["Se", "4c", 0.2306, 0.3798, 0.4897], ["Se", "4c", 0.2326, 0.1303, -0.0034]], "relaxed_in": "r²SCAN", "starting_structure": "a calculated one from the Materials Project"}, "ground_state": {"method": "r²SCAN", "program": "our DFT code", "energy_above_hull_meV_per_atom": 4, "magnetic_order": "none"}, "notes_on_the_results": {"notes": ["The supercell has 72 atoms, and its images lie 11.5 Å apart. In that cell, at one mean-value k-point, away from Γ, VASP relaxed seven starting distortions with PBEsol, in which none bound the hole, and then the likeliest of them with r²SCAN. In r²SCAN, at that k-point, the undistorted cell's highest filled orbital is 61% on Cu and 36% on Se, counting only what lies within spheres about the atoms.", "No self-trapped hole was found. From the likeliest starting structure it spread too far to count as localised in both functionals, even when the forces that it exerts on the atoms were artificially increased. So the trapping energy is given as 0. A large polaron, wider than the cell, isn't ruled out.", "A starting distortion around a single atom was calculated for Cu and Se, and for no other element. A lower state may have been missed, since the starting structures covered two of the four sites of Cu and two of the six sites of Se."]}, "run_times": {"this_property": ["Our DFT code, r²SCAN single point (24 atoms, 18 k-points): 31 s on 4 vCPUs (AMD EPYC).", "Our DFT code, r²SCAN DFPT permittivity and Born charges with their ground state (24 atoms, 18 k-points): 20 min on 16 vCPUs (AMD EPYC).", "Our DFT code, r²SCAN DFPT Γ-point phonons with their ground state (24 atoms, 18 k-points): 3.8 min on 16 vCPUs (AMD EPYC)."]}}